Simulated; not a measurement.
{"material": "Ir(001) on LiF(110) (rock salt structure)", "family": "metal films on oxides and halides", "design": {"metal": "Ir(001)", "substrate": "LiF(110)"}, "interface": "Ir(001) on LiF(110) (rock salt structure)", "metal_structure": "fcc", "model": "A clean film on a clean face, at 0 K. It is strained to a common cell with at least six of its atoms to a layer, and never to a smaller one or a multiple of that, even where the two lattices match, so it usually meets the face at many different sites. The work of adhesion is the work to part them, or twice the metal's surface energy if that is less. The contact angle follows from it by the Young–Dupré equation.", "method": "r²SCAN+rVV10 with PAW at 450 eV, in the DFT code. The learned potential PET-MAD searched for the face's reconstruction and the film's placing, and DFT relaxed the lowest that it found, with the ceramic's lower half held and the film's outer layers rigid. There is no dipole correction. Each material's crystal and surface energy, and an insulator's band edges, were calculated once beforehand, and aren't among this design's timed runs.", "check_against_measurements": {"summary": "The work of adhesion was compared with published wetting, mostly read at second hand (Harding 1970, Ogino 1973, Li 1992, Gladkikh 2015, and others). Nearly all is of liquid drops, whose works were divided by 0.78, the median ratio of the liquids' measured tensions to the calculated surface energies. On 46 pairs, changes were 0.73 J/m² off, against 0.84 for predicting none, but changes of substrate alone were no better than predicting none, and Fe, Co and Ni on silica came out about 1 J/m² too low. So the least change is supported only for a change of metal. A single contact angle, fitted to all pairs, does better, at 0.60. Pairs that reacted in the laboratory were left out, though some are allowed here, such as Ti on MgO. The angle was not scored, and the height and the barrier are unchecked. Three pairs that were found later, on Y₂O₃ and BaTiO₃, were missed by 0.4 to 0.6 J/m², and leave those figures nearly as they are. Only 16 of the listed crystals were compared, so the rest are unchecked, as are films of Sb, Bi and compounds.", "properties": {"work of adhesion": {"bar": "missed, with an error in a change of 0.73 J/m² where at most 0.45 was allowed, and 73% of signs right where 80% were needed", "least_change_taken_as_resolved": "0.8 J/m²"}}, "failed": {"a work of adhesion's change between two substrates": "an error in a change of 0.68 J/m², against a bar of 0.45 and 0.60 for predicting no change"}}, "work_of_adhesion_J_per_m2": 0.7, "work_to_part_J_per_m2": 0.7, "work_to_part_before_sides_relax_J_per_m2": 0.86, "work_to_part_by_PET_MAD_J_per_m2": 0.27, "contact_angle_degrees": 144, "metal_surface_energy_J_per_m2": 3.55, "ceramic_surface_energy_mean_of_both_faces_J_per_m2": 1.05, "first_layer_above_highest_ceramic_atom_angstrom": 2.33, "first_layer_to_nearest_ceramic_atom": {"Ir–F": {"least_angstrom": 2.25, "mean_angstrom": 2.89}, "Ir–Li": {"least_angstrom": 2.74, "mean_angstrom": 2.93}}, "area_angstrom2": 67.0, "film_principal_strains": [0.0362, -0.023], "angle_as_laid_between_film_shortest_in_plane_bond_and_face_shortest_repeat_degrees": 19.5, "k_mesh": [3, 3, 1], "electron_barrier_with_HSE06_edges_eV": 6.61, "ceramic_HSE06_gap_on_its_mesh_eV": 11.8, "barrier_range_over_the_middle_atoms_eV": 0.31, "barrier_definition": "The bulk's HSE06 conduction edge, lined up on the electrostatic potential at the slab's middle atoms, less the slab's r²SCAN+rVV10 Fermi level. The range is the span of those atoms' line-ups. That span is between single sites of a thin, relaxed slab, and isn't the mean's error. In 101 test designs the innermost atoms alone moved the mean by at most about 0.25 eV.", "bulk_HSE06_and_r2SCAN_edges_seconds_on_16_CPUs": 9, "structure_relaxed_by_PET_MAD": {"cell_angstrom": [[-8.428, 0.0, 0.0], [-2.81, -7.946, 0.0], [0.0, 0.0, 26.199]], "elements": ["F", "F", "F", "F", "F", "F", "Li", "Li", "Li", "Li", "Li", "Li", "F", "F", "F", "F", "F", "F", "Li", "Li", "Li", "Li", "Li", "Li", "F", "F", "F", "F", "F", "F", "Li", "Li", "Li", "Li", "Li", "Li", "F", "F", "F", "F", "F", "F", "Li", "Li", "Li", "Li", "Li", "Li", "F", "F", "F", "F", "F", "F", "Li", "Li", "Li", "Li", "Li", "Li", "F", "F", "F", "F", "F", "F", "Li", "Li", "Li", "Li", "Li", "Li", "Ir", "Ir", "Ir", "Ir", "Ir", "Ir", "Ir", "Ir", "Ir", "Ir", "Ir", "Ir", "Ir", "Ir", "Ir", "Ir", "Ir", "Ir", "Ir", "Ir", "Ir", "Ir", "Ir", "Ir", "Ir", "Ir", "Ir", "Ir", "Ir", "Ir", "Ir", "Ir", "Ir", "Ir", "Ir", "Ir"], "positions_angstrom": [[-8.432, -1.986, 5.5], [-5.622, -1.986, 5.5], [-8.432, -5.959, 5.5], [-2.813, -1.986, 5.5], [-5.622, -5.959, 5.5], [-2.813, -5.959, 5.5], [-8.429, -3.98, 5.62], [-5.62, -3.98, 5.62], [-5.62, -0.006, 5.62], [-2.81, -3.98, 5.62], [-2.81, -0.006, 5.62], [-8.429, -0.006, 5.62], [-7.026, -3.972, 6.854], [-4.217, -3.972, 6.854], [-7.026, -7.945, 6.854], [-1.407, -3.972, 6.854], [-4.217, -7.945, 6.854], [-9.836, -7.945, 6.854], [-7.028, -1.989, 6.802], [-4.218, -1.989, 6.802], [-7.028, -5.962, 6.802], [-1.409, -1.989, 6.802], [-4.218, -5.962, 6.802], [-9.837, -5.962, 6.802], [-8.428, -1.987, 8.314], [-5.619, -1.987, 8.314], [-8.428, -5.96, 8.314], [-2.81, -1.987, 8.314], [-5.619, -5.96, 8.314], [-2.81, -5.96, 8.314], [-8.428, -3.973, 8.314], [-5.619, -3.973, 8.314], [-5.619, 0.0, 8.314], [-2.81, -3.973, 8.314], [-2.81, 0.0, 8.314], [0.0, 0.0, 8.314], [-7.03, -3.972, 9.762], [-4.213, -3.97, 9.705], [-4.218, -0.004, 9.699], [-1.396, -3.966, 9.765], [-1.401, -0.002, 9.703], [-7.025, -0.002, 9.69], [-7.019, -1.995, 9.681], [-4.214, -2.0, 9.666], [-7.021, -5.952, 9.675], [-1.404, -1.995, 9.681], [-4.214, -5.948, 9.66], [-9.835, -5.951, 9.675], [-8.439, -2.02, 11.223], [-5.655, -2.026, 11.178], [-8.412, -5.922, 11.195], [-2.8, -2.0, 11.181], [-5.62, -5.946, 11.146], [-2.77, -5.919, 11.159], [-8.414, -3.972, 11.232], [-5.586, -3.985, 11.198], [-5.624, -0.015, 11.135], [-2.815, -3.953, 11.2], [-2.817, -0.006, 11.137], [-0.011, 0.009, 11.142], [-7.005, -4.09, 12.721], [-4.191, -3.982, 12.465], [-7.037, -7.972, 12.416], [-1.324, -3.906, 12.727], [-4.247, -7.896, 12.428], [-9.845, -7.938, 12.369], [-7.039, -1.852, 12.47], [-4.252, -1.958, 12.431], [-6.985, -6.098, 12.431], [-1.426, -1.84, 12.478], [-4.181, -5.968, 12.387], [-9.81, -6.081, 12.428], [-14.498, -1.796, 15.09], [-12.049, -2.665, 15.071], [-9.556, -3.556, 14.923], [-15.413, -4.488, 14.916], [-12.92, -5.373, 15.074], [-10.48, -6.245, 15.092], [-16.42, -7.104, 15.034], [-11.079, -0.053, 15.02], [-8.556, -0.943, 15.05], [-6.866, -0.048, 16.904], [-12.773, -0.895, 16.885], [-10.295, -1.845, 16.854], [-7.83, -2.743, 16.834], [-13.754, -3.59, 16.875], [-11.222, -4.448, 16.878], [-8.723, -5.314, 16.836], [-14.68, -6.186, 16.846], [-12.196, -7.135, 16.891], [-14.516, -1.812, 18.782], [-12.018, -2.695, 18.782], [-9.521, -3.578, 18.782], [-15.452, -4.461, 18.782], [-12.955, -5.344, 18.782], [-10.458, -6.227, 18.782], [-16.389, -7.11, 18.782], [-11.082, -0.046, 18.782], [-8.585, -0.929, 18.782], [-6.868, -0.046, 20.699], [-12.799, -0.929, 20.699], [-10.302, -1.812, 20.699], [-7.804, -2.695, 20.699], [-13.735, -3.578, 20.699], [-11.238, -4.461, 20.699], [-8.741, -5.344, 20.699], [-14.672, -6.227, 20.699], [-12.174, -7.11, 20.699]]}, "structure_relaxed_by_DFT": {"cell_angstrom": [[-8.428, 0.0, 0.0], [-2.81, -7.946, 0.0], [0.0, 0.0, 26.199]], "elements": ["F", "F", "F", "F", "F", "F", "Li", "Li", "Li", "Li", "Li", "Li", "F", "F", "F", "F", "F", "F", "Li", "Li", "Li", "Li", "Li", "Li", "F", "F", "F", "F", "F", "F", "Li", "Li", "Li", "Li", "Li", "Li", "F", "F", "F", "F", "F", "F", "Li", "Li", "Li", "Li", "Li", "Li", "F", "F", "F", "F", "F", "F", "Li", "Li", "Li", "Li", "Li", "Li", "F", "F", "F", "F", "F", "F", "Li", "Li", "Li", "Li", "Li", "Li", "Ir", "Ir", "Ir", "Ir", "Ir", "Ir", "Ir", "Ir", "Ir", "Ir", "Ir", "Ir", "Ir", "Ir", "Ir", "Ir", "Ir", "Ir", "Ir", "Ir", "Ir", "Ir", "Ir", "Ir", "Ir", "Ir", "Ir", "Ir", "Ir", "Ir", "Ir", "Ir", "Ir", "Ir", "Ir", "Ir"], "positions_angstrom": [[-8.432, -1.986, 5.5], [-5.622, -1.986, 5.5], [-8.432, -5.959, 5.5], [-2.813, -1.986, 5.5], [-5.622, -5.959, 5.5], [-2.813, -5.959, 5.5], [-8.429, -3.98, 5.62], [-5.62, -3.98, 5.62], [-5.62, -0.006, 5.62], [-2.81, -3.98, 5.62], [-2.81, -0.006, 5.62], [-8.429, -0.006, 5.62], [-7.026, -3.972, 6.854], [-4.217, -3.972, 6.854], [-7.026, -7.945, 6.854], [-1.407, -3.972, 6.854], [-4.217, -7.945, 6.854], [-9.836, -7.945, 6.854], [-7.028, -1.989, 6.802], [-4.218, -1.989, 6.802], [-7.028, -5.962, 6.802], [-1.409, -1.989, 6.802], [-4.218, -5.962, 6.802], [-9.837, -5.962, 6.802], [-8.428, -1.987, 8.314], [-5.619, -1.987, 8.314], [-8.428, -5.96, 8.314], [-2.81, -1.987, 8.314], [-5.619, -5.96, 8.314], [-2.81, -5.96, 8.314], [-8.428, -3.973, 8.314], [-5.619, -3.973, 8.314], [-5.619, 0.0, 8.314], [-2.81, -3.973, 8.314], [-2.81, 0.0, 8.314], [0.0, 0.0, 8.314], [-7.023, -3.974, 9.738], [-4.211, -3.971, 9.685], [-4.217, -0.004, 9.676], [-1.397, -3.968, 9.736], [-1.4, -0.002, 9.678], [-7.023, -0.002, 9.658], [-7.022, -1.994, 9.679], [-4.216, -2.002, 9.669], [-7.019, -5.95, 9.673], [-1.403, -1.995, 9.68], [-4.209, -5.945, 9.664], [-9.829, -5.953, 9.673], [-8.428, -2.017, 11.164], [-5.648, -2.022, 11.14], [-8.413, -5.927, 11.137], [-2.808, -1.999, 11.133], [-5.605, -5.952, 11.113], [-2.773, -5.924, 11.12], [-8.407, -3.971, 11.202], [-5.59, -3.986, 11.195], [-5.621, -0.005, 11.106], [-2.811, -3.958, 11.179], [-2.814, -0.004, 11.109], [-0.006, 0.01, 11.11], [-7.013, -4.117, 12.665], [-4.186, -3.98, 12.447], [-7.029, -7.952, 12.384], [-1.322, -3.891, 12.66], [-4.239, -7.93, 12.39], [-9.84, -7.928, 12.322], [-7.04, -1.838, 12.441], [-4.253, -1.949, 12.41], [-6.98, -6.075, 12.4], [-1.433, -1.874, 12.441], [-4.164, -5.996, 12.381], [-9.798, -6.061, 12.41], [-14.517, -1.807, 15.061], [-12.056, -2.64, 15.024], [-9.576, -3.564, 14.887], [-15.428, -4.475, 14.884], [-12.947, -5.397, 15.027], [-10.491, -6.234, 15.058], [-16.434, -7.093, 15.002], [-11.091, -0.052, 14.974], [-8.569, -0.958, 15.018], [-6.878, -0.044, 16.836], [-12.788, -0.898, 16.819], [-10.31, -1.846, 16.8], [-7.841, -2.743, 16.786], [-13.769, -3.613, 16.806], [-11.237, -4.433, 16.807], [-8.739, -5.316, 16.784], [-14.694, -6.196, 16.794], [-12.209, -7.139, 16.822], [-14.53, -1.815, 18.731], [-12.032, -2.698, 18.731], [-9.535, -3.581, 18.731], [-15.466, -4.464, 18.731], [-12.969, -5.346, 18.731], [-10.471, -6.23, 18.731], [-16.402, -7.112, 18.731], [-11.096, -0.049, 18.731], [-8.598, -0.932, 18.731], [-6.881, -0.049, 20.648], [-12.813, -0.932, 20.648], [-10.315, -1.815, 20.648], [-7.818, -2.698, 20.648], [-13.749, -3.581, 20.648], [-11.252, -4.464, 20.648], [-8.754, -5.347, 20.648], [-14.686, -6.23, 20.648], [-12.188, -7.112, 20.648]]}, "run_times": ["search of a film's placings with PET-MAD (108 atoms): 51 s on 16 vCPUs (Intel Xeon).", "r²SCAN+rVV10 relaxation of a slab, 5 runs (36 to 108 atoms): 31 to 288 s each on 16 vCPUs (AMD EPYC, Intel Xeon).", "r²SCAN+rVV10 levels of a slab (108 atoms): 44 s on 16 vCPUs (AMD EPYC)."]}